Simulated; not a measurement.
{"formula": "Rb2SeBr4Cl2", "space_group": "I4/mmm", "property": "electric field gradients and quadrupole couplings", "method": {"name": "r²SCAN+rVV10", "program": "dft", "known_error": "In our tests on 74 crystals, 83 quadrupole couplings of various elements lay typically 10% from the measured ones, and within 25% four times in five, though small ones can be far off."}, "notes": ["The gradients are for atoms at rest. Vzz is the tensor's principal value of largest size. A coupling is the size of eQVzz/h, for the isotope's tabulated quadrupole moment Q (Stone, IAEA, INDC(NDS)-0833, 2021).", "The remaining notes are on the crystal's structure and ground state.", "The gap of a halide in r²SCAN+rVV10 is typically 25 to 35% too narrow, by our tests."], "structure": {"cell": {"a": 7.32, "c": 10.201}, "sites": [["Rb", "4d", 0, 0.5, 0.25], ["Se", "2a", 0, 0, 0], ["Br", "8h", 0.2489, 0.2489, 0], ["Cl", "4e", 0, 0, 0.2369]], "relaxed_in": "r²SCAN+rVV10", "starting_structure": "a calculated one from the Alexandria database"}, "values": {"sites": {"Rb": {"Vzz_1e21_V_per_m2": -0.39, "asymmetry": 0.0, "isotope": "87Rb", "quadrupole_coupling_size_MHz": 1.26, "highest_NQR_line_MHz": 0.628}, "Se": {"Vzz_1e21_V_per_m2": 7.81, "asymmetry": 0.0}, "Br": {"Vzz_1e21_V_per_m2": 46.6, "asymmetry": 0.0, "isotope": "79Br", "quadrupole_coupling_size_MHz": 348, "highest_NQR_line_MHz": 174}, "Cl": {"Vzz_1e21_V_per_m2": 21.4, "asymmetry": 0.0, "Vzz_axis": "along c (towards a neighbouring Se)", "isotope": "35Cl", "quadrupole_coupling_size_MHz": 42.3, "highest_NQR_line_MHz": 21.2}}}, "ground_state": {"method": "r²SCAN+rVV10", "program": "dft", "energy_above_hull_meV_per_atom": 4, "magnetic_order": "none"}, "notes_on_the_results": {"notes": ["By Löwdin's projections, Cl's p orbital along the axis of Vzz holds 1.54 electrons, and the two across it 1.95 each on average. These counts move charge from anions to cations, so they compare only between sites with like neighbours, and to about 0.03 electron. In our tests such counts followed large changes of a gradient, but not always those of about 10%."]}, "run_times": {"this_property": ["r²SCAN+rVV10 single point with electric field gradients (9 atoms, 5×5×5 k-mesh): 11 s on 4 vCPUs (Intel Xeon).", "r²SCAN+rVV10 single point (9 atoms, 5×5×5 k-mesh): 12 s on 4 vCPUs (Intel Xeon).", "Together these used 92 vCPU-seconds."]}}